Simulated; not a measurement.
{"formula": "Sc4AsTe3", "space_group": "I4/mmm", "property": "relaxed structure and formation energy", "method": {"name": "r²SCAN", "program": "dft", "known_error": "On compounds other than oxides and halides in our tests, it missed measured formation enthalpies by 0.06 eV per atom and volumes by 1.6% on average. Its competing phases and elements may have used any of our builds. Put on one zero, their energies agreed within 0.13 meV per atom in nine of ten, but about one magnetic run in fifty ended in another state."}, "notes": ["A learned potential took the relaxation's first steps, and DFT finished it. No distortion of lower symmetry was looked for, except any that an order of spins or orbitals brings, so the crystal may be unstable against one.", "The values with spin–orbit coupling rest on a further run, with no atom moved. All the others leave it out.", "The hull is built from a list of measured and predicted phases of these elements, in the same method. Most of those were relaxed by a learned potential and then loosely by DFT, which in a few left the potential's cell as it was.", "In our tests the cohesive energies of 22 transition metals missed by 0.4 eV per atom on average, and a compound carries its elements' errors in proportion.", "The states at the Fermi level are averaged over about 0.1 eV.", "A label such as Sc1 counts that element's sites, in the structure's order.", "The formation energy is relative to hcp Sc (ferromagnetic in r²SCAN, unlike the real metal; the moments lower that metal by about 40 meV per Sc atom), black As (not its usual form) and trigonal Te."], "structure": {"cell": {"a": 5.769, "c": 11.734}, "sites": [["Sc", "4c", 0, 0.5, 0], ["Sc", "4e", 0, 0, 0.222], ["As", "2a", 0, 0, 0], ["Te", "2b", 0, 0, 0.5], ["Te", "4d", 0, 0.5, 0.25]], "relaxed_in": "r²SCAN", "before_relaxation": {"source": "a calculated one from the Alexandria database", "space_group": "I4/mmm", "cell": {"a": 5.778, "c": 11.72}, "sites": [["Sc", "4c", 0, 0.5, 0], ["Sc", "4e", 0, 0, 0.2241], ["As", "2a", 0, 0, 0], ["Te", "2b", 0, 0, 0.5], ["Te", "4d", 0, 0.5, 0.25]]}}, "values": {"formation_energy_eV_per_atom": -1.358, "energy_above_hull_meV_per_atom": 87, "cohesive_energy_eV_per_atom": 4.58, "band_gap_eV": 0.0, "states_at_fermi_level_per_eV_per_atom": 0.49, "unenhanced_sommerfeld_coefficient_mJ_per_K2_per_mol_of_atoms": 1.15, "density_g_per_cm3": 5.42, "volume_Å3_per_atom": 24.41, "magnetic_order": "none", "formation_energy_with_spin_orbit_eV_per_atom": -1.35, "band_gap_with_spin_orbit_eV": 0.0, "states_at_fermi_level_with_spin_orbit_per_eV_per_atom": 0.49, "dimensions_of_bonding": 3, "is_polar": false, "nearest_neighbours_Å": {"Sc–As": 2.61, "Sc–Te": 2.88}, "neighbours": {"Sc1": "2 As at 2.88 Å and 4 Te (2 at 2.88 and 2 at 2.93 Å) [ScAs₂Te₄ octahedron]", "Sc2": "1 As at 2.61 Å and 5 Te (4 at 2.90 and 1 at 3.26 Å) [ScAsTe₅ octahedron, uneven bonds, angles 84 to 96°]", "As": "6 Sc (2 at 2.61 and 4 at 2.88 Å)", "Te1": "6 Sc (4 at 2.88 and 2 at 3.26 Å)", "Te2": "6 Sc (4 at 2.90 and 2 at 2.93 Å)"}, "shortest_distances_of_other_pairs_Å": {"Sc–Sc": 3.89}, "lowest_mixture_of_other_formulas": [{"formula": "ScTe", "space_group": "P6_3/mmc", "share_of_atoms": 0.5, "formation_energy_eV_per_atom": -1.342, "structure_is_from": "the Materials Project"}, {"formula": "Sc2AsTe", "space_group": "P6_3/mmc", "share_of_atoms": 0.5, "formation_energy_eV_per_atom": -1.547, "structure_is_by_analogy": true}], "energy_above_that_mixture_meV_per_atom": 87}, "notes_on_the_results": {"notes": ["Through its 2 As and 4 Te, Sc1 shares edges with 12 Sc, and corners with 6 Sc (Sc–Te/As–Sc 180°). Through its 1 As and 5 Te, Sc2 shares edges with 12 Sc, and corners with 6 Sc (Sc–As/Te–Sc 167 to 180°).", "Another structure of this formula, one from Alexandria in space group Cmmm, lies 37 meV per atom below the crystal. That structure has a formation energy of −1.395 eV per atom and 24.3 Å³ per atom, and is listed with 8 atoms in its primitive cell. On its own mesh of k-points, that structure's gap is zero in r²SCAN.", "No lower state came from starting with parallel spins."]}, "run_times": {"relaxation_and_ground_state": ["The learned potential PET-MAD, first guess at the structure, which DFT may not use (8 atoms): 10 s on 4 vCPUs (AMD EPYC).", "r²SCAN single point, 5 runs (8 atoms): from 7 s (200 k-points, light settings) to 14 s (200 k-points, spin-polarised, light settings) on 4 vCPUs (AMD EPYC), summing to 57 s.", "r²SCAN relaxation (8 atoms, 200 k-points, 4 steps): 16 s on 4 vCPUs (AMD EPYC).", "r²SCAN relaxation (8 atoms, 432 k-points, 4 steps): 11 s on 16 vCPUs (AMD EPYC).", "r²SCAN single point with band energies (8 atoms, 245 k-points, bands at 105 k-points): 21 s on 4 vCPUs (AMD EPYC).", "r²SCAN single point with density of states (8 atoms, 5×5×5 k-mesh, 10×10×10 k-mesh for the density of states): 14 s on 4 vCPUs (AMD EPYC).", "r²SCAN+SOC single point with density of states (8 atoms, 5×5×5 k-mesh, 10×10×10 k-mesh for the density of states): 17 s on 16 vCPUs (AMD EPYC).", "Together these used 15 vCPU-minutes."]}}